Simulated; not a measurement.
{"formula": "Sr7Zr(BO3)6", "space_group": "R-3", "property": "refractive index and optical absorption", "method": {"name": "r²SCAN by independent particles, moved to HSE06's gap, without excitons, local fields, phonons or spin–orbit coupling", "program": "dft", "known_error": "In our tests on 54 crystals with direct gaps over 1.2 eV, it missed the refractive index measured below the gap by 3% on average, while Abbe numbers were about a quarter too high, and absorption near the edge was often only half the measured."}, "notes": ["The remaining notes are on the crystal's structure and ground state.", "The gap in r²SCAN is typically 20 to 30% too narrow, by our tests."], "values": {"refractive_index_at_long_wavelengths": 1.7, "electronic_permittivity": 2.9, "refractive_index_at_589_nm": 1.72, "refractive_index_at_589_nm_by_polarisation": {"across c": 1.72, "along c": 1.73}, "birefringence_at_long_wavelengths": 0.011, "birefringence_at_589_nm": 0.011, "abbe_number": 57, "onset_of_direct_absorption_at_1_per_μm_eV": 6.07, "onset_above_band_gap_eV": 0.2, "onset_of_direct_absorption_at_10_per_μm_eV": 6.17, "direct_absorption_at_589_nm_per_μm": 0, "efficiency_of_an_ideal_solar_cell_0.5_μm_thick_by_direct_absorption_percent": 0.0}, "structure": {"cell": {"a": 12.511, "c": 9.448}, "sites": [["Sr", "3a", 0, 0, 0], ["Sr", "18f", 0.0415, 0.4618, 0.3177], ["Zr", "3b", 0, 0, 0.5], ["B", "18f", 0.055, 0.1997, 0.2426], ["O", "18f", 0.0093, 0.7441, 0.7973], ["O", "18f", 0.0423, 0.1575, 0.3837], ["O", "18f", 0.0501, 0.8678, 0.1564]], "relaxed_in": "r²SCAN", "starting_structure": "a calculated one from the Materials Cloud three-dimensional crystals database, as copied in the data set Massive Atomic Diversity"}, "ground_state": {"method": "r²SCAN", "program": "dft", "energy_above_hull_meV_per_atom": 0, "magnetic_order": "none"}, "notes_on_the_results": {"notes": ["Every transition is moved up by 1.18 eV, which makes the least direct gap 5.89 eV, as in HSE06. The band gap in HSE06 is 5.86 eV, and without phonons nothing is absorbed between the two.", "The transition across r²SCAN's least direct gap, at Γ, is forbidden or nearly so: its Kane energy 2|p|²/m is under 0.01 eV. The first transition at that point whose mean Kane energy is 1 eV or more lies 1.19 eV higher.", "The polarisations' onsets lie close together: their spread, from where one reaches 1 per μm to where all do, is 0.02 eV.", "Up to 13 eV, the mean ε₂, smoothed, has peaks of 0.80 at 6.3 eV, 1.7 at 7.5 eV, 3.8 at 9.6 eV and 3.5 at 11.0 eV.", "The onsets share the error of HSE06's gap. In our tests on crystals other than halides to which it gave 4 to 6 eV, HSE06 missed 14 measured band gaps by 0.4 eV on average, nearly always too narrow, and 28 edges of absorption by as much, either way."]}, "run_times": {"this_property": ["HSE06 single point with band energies (32 atoms, 3×3×3 k-mesh, bands at 1 k-point): 27 s on 16 vCPUs (AMD EPYC).", "r²SCAN single point with independent-particle optics, 2 runs (32 atoms, 54 k-points): 11 s (1 k-point for the optics, 99 empty bands) and 4.9 min (133 empty bands) on 16 vCPUs (AMD EPYC).", "Together these used 88 vCPU-minutes."]}}